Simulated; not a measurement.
{"formula": "Rb3InBr6", "space_group": "P2_1/c", "property": "electric field gradients and quadrupole couplings", "method": {"name": "r²SCAN+rVV10", "program": "dft", "known_error": "In our tests on 74 crystals, 83 quadrupole couplings of various elements lay typically 10% from the measured ones, and within 25% four times in five, though small ones can be far off."}, "notes": ["The gradients are for atoms at rest. Vzz is the tensor's principal value of largest size. A coupling is the size of eQVzz/h, for the isotope's tabulated quadrupole moment Q (Stone, IAEA, INDC(NDS)-0833, 2021). A site's number counts its element's sites in the structure's order.", "Spin–orbit coupling is left out, which can move the gradients at and beside In. In our tests it moved some heavy elements' by next to nothing, and Bi's in Bi₂Se₃ by over half.", "The remaining notes are on the crystal's structure and ground state.", "The gap of a halide in r²SCAN+rVV10 is typically 25 to 35% too narrow, by our tests."], "caution": "The crystal's structure or ground state is in some doubt; see the notes after the results.", "structure": {"cell": {"a": 7.657, "b": 8.467, "c": 13.551, "beta": 123.6}, "sites": [["Rb", "2a", 0, 0, 0], ["Rb", "4e", 0.2168, 0.0892, 0.7538], ["In", "2d", 0.5, 0, 0.5], ["Br", "4e", 0.1568, 0.1605, 0.4497], ["Br", "4e", 0.2869, 0.7231, 0.4392], ["Br", "4e", 0.3933, 0.0367, 0.2771]], "relaxed_in": "r²SCAN+rVV10", "starting_structure": "a calculated one from the Alexandria database"}, "values": {"sites": {"Rb1": {"Vzz_1e21_V_per_m2": 1.5, "asymmetry": 0.08, "isotope": "87Rb", "quadrupole_coupling_size_MHz": 4.85, "highest_NQR_line_MHz": 2.43}, "Rb2": {"Vzz_1e21_V_per_m2": -2.17, "asymmetry": 0.63, "isotope": "87Rb", "quadrupole_coupling_size_MHz": 7.02, "highest_NQR_line_MHz": 3.73}, "In": {"Vzz_1e21_V_per_m2": 1.75, "asymmetry": 0.35, "isotope": "115In", "quadrupole_coupling_size_MHz": 32.7, "highest_NQR_line_MHz": 5.4}, "Br1": {"Vzz_1e21_V_per_m2": 24.6, "asymmetry": 0.05, "Vzz_axis": "towards a neighbouring In", "isotope": "79Br", "quadrupole_coupling_size_MHz": 183, "highest_NQR_line_MHz": 91.8}, "Br2": {"Vzz_1e21_V_per_m2": 24.3, "asymmetry": 0.16, "Vzz_axis": "towards a neighbouring In", "isotope": "79Br", "quadrupole_coupling_size_MHz": 182, "highest_NQR_line_MHz": 91.2}, "Br3": {"Vzz_1e21_V_per_m2": 25.4, "asymmetry": 0.12, "Vzz_axis": "towards a neighbouring In", "isotope": "79Br", "quadrupole_coupling_size_MHz": 189, "highest_NQR_line_MHz": 94.9}}}, "ground_state": {"method": "r²SCAN+rVV10", "program": "dft", "energy_above_hull_meV_per_atom": 31, "magnetic_order": "none"}, "notes_on_the_results": {"notes": ["By Löwdin's projections, Br1's p orbital along the axis of Vzz holds 1.69 electrons, and the two across it 1.94 each on average; Br2's p orbital along the axis of Vzz holds 1.70 electrons, and the two across it 1.94 each on average; Br3's p orbital along the axis of Vzz holds 1.68 electrons, and the two across it 1.94 each on average. These counts move charge from anions to cations, so they compare only between sites with like neighbours, and to about 0.03 electron. In our tests such counts followed large changes of a gradient, but not always those of about 10%.", "The remaining notes are on the crystal's structure and ground state.", "The crystal lies 31 meV per atom above another structure of this formula, one built by analogy with a form of Rb₃BiBr₆, in space group Pnma."]}, "run_times": {"this_property": ["r²SCAN+rVV10 single point with electric field gradients (20 atoms, 60 k-points): 10 s on 16 vCPUs (AMD EPYC).", "r²SCAN+rVV10 single point (20 atoms, 60 k-points): 42 s on 16 vCPUs (Intel Xeon).", "Together these used 14 vCPU-minutes."]}}